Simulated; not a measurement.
{"series": "Core levels after a step on bare Rh(111): TiCl₄ loses one Cl after another, the first as it arrives from the gas", "what_changes": "the number of ligands already lost", "about": "These values are gathered from the members' own records, and the series may have further members that aren't given here. A pair of members is compared in the methods that have both. The methods disagree on it if two put it in opposite orders, each by more than any stated margin, and it's otherwise too close to tell if one is within that margin. Signs are counted likewise. A percentage is null where the mean size is within the margin. Agreement between methods doesn't show that they're right.", "quantities": [{"quantity": "Ti 2p3/2 binding energy from the Fermi level, in eV", "methods_and_checks": ["Plane-wave PAW DFT in VASP 6.6.1, as the difference of total energies with and without a core hole, corrected on a surface for the hole's periodic images. Each functional takes the same structure, which r²SCAN+rVV10 in our DFT code relaxed, mostly from a learned potential's proposal. Each element's binding energies are tied to one measured line, so the functionals' agreement on their size shows little, and it's their changes between members that test them. The runs have a frozen core, and on our test molecules r²SCAN's 2p shifts of Al, Si, P and S were on average 6 to 7% larger than all-electron PySCF's, by up to 0.6 eV, and some metals' were off by as large a share or more. A small shift whose initial- and final-state parts nearly cancel can be off by a larger one. A member with unlike atoms of an element gives the sort that its note names. Unless the quantity names an element, that atom can be of another element from one member to the next, as the one that binds comes first. Outside metals each face has its own zero, its vacuum level, so a change of binding energy between faces includes that of their potentials, and spectra wouldn't show it as it stands. Members can differ in their site and coverage, and their own records have the known errors."], "members": [{"member": "0", "note": "2p3/2 of Ti in Cl3Ti, bonded to 3 Cl, and to 3 Rh of the surface; its own record has a doubt; its sort is unchecked against measurements. The runs have no spin, and for such a Ti cases with and without spin compare poorly.", "RPBE": 454.99, "PBEsol": 454.95}, {"member": "1", "note": "2p3/2 of Ti in Cl2Ti, bonded to 2 Cl, and to 4 Rh of the surface; its own record has a doubt; its sort is unchecked against measurements. The runs have no spin, and for such a Ti cases with and without spin compare poorly.", "RPBE": 454.49, "PBEsol": 454.47}]}, {"quantity": "Cl 2p3/2 binding energy from the Fermi level, in eV", "methods_and_checks": ["Plane-wave PAW DFT in VASP 6.6.1, as the difference of total energies with and without a core hole, corrected on a surface for the hole's periodic images. Each functional takes the same structure, which r²SCAN+rVV10 in our DFT code relaxed, mostly from a learned potential's proposal. Each element's binding energies are tied to one measured line, so the functionals' agreement on their size shows little, and it's their changes between members that test them. The runs have a frozen core, and on our test molecules r²SCAN's 2p shifts of Al, Si, P and S were on average 6 to 7% larger than all-electron PySCF's, by up to 0.6 eV, and some metals' were off by as large a share or more. A small shift whose initial- and final-state parts nearly cancel can be off by a larger one. A member with unlike atoms of an element gives the sort that its note names. Unless the quantity names an element, that atom can be of another element from one member to the next, as the one that binds comes first. Outside metals each face has its own zero, its vacuum level, so a change of binding energy between faces includes that of their potentials, and spectra wouldn't show it as it stands. Members can differ in their site and coverage, and their own records have the known errors."], "members": [{"member": "0", "note": "2p3/2 of Cl, bonded to 3 Rh of the surface; its sort is unchecked against measurements", "r²SCAN": 198.53, "RPBE": 198.61, "PBEsol": 198.67}, {"member": "1", "note": "2p3/2 of Cl, bonded to 3 Rh of the surface; its sort is unchecked against measurements", "r²SCAN": 198.57, "RPBE": 198.65, "PBEsol": 198.7}], "agreement": {"margin": 0.1, "all methods": {"on_each_member's_sign": {"agree": 2, "disagree": 0}, "on_each_pair's_order": {"agree": 0, "disagree": 0, "too_close_to_tell": 1}}, "RPBE against r²SCAN": {"on_each_member's_sign": {"agree": 2, "disagree": 0}, "on_each_pair's_order": {"agree": 0, "disagree": 0, "too_close_to_tell": 1}, "mean_difference": 0.08, "mean_absolute_difference_as_percent_of_the_mean_size": 0.0, "mean_absolute_difference_in_changes_between_members_as_percent_of_their_mean_size": null}, "PBEsol against r²SCAN": {"on_each_member's_sign": {"agree": 2, "disagree": 0}, "on_each_pair's_order": {"agree": 0, "disagree": 0, "too_close_to_tell": 1}, "mean_difference": 0.135, "mean_absolute_difference_as_percent_of_the_mean_size": 0.1, "mean_absolute_difference_in_changes_between_members_as_percent_of_their_mean_size": null}}}, {"quantity": "shift from the substrate's own line, of a surface atom that the species has changed, in eV", "methods_and_checks": ["Plane-wave PAW DFT in VASP 6.6.1, as the difference of total energies with and without a core hole, corrected on a surface for the hole's periodic images. Each functional takes the same structure, which r²SCAN+rVV10 in our DFT code relaxed, mostly from a learned potential's proposal. Each element's binding energies are tied to one measured line, so the functionals' agreement on their size shows little, and it's their changes between members that test them. The runs have a frozen core, and on our test molecules r²SCAN's 2p shifts of Al, Si, P and S were on average 6 to 7% larger than all-electron PySCF's, by up to 0.6 eV, and some metals' were off by as large a share or more. A small shift whose initial- and final-state parts nearly cancel can be off by a larger one. A member with unlike atoms of an element gives the sort that its note names. Unless the quantity names an element, that atom can be of another element from one member to the next, as the one that binds comes first. Outside metals each face has its own zero, its vacuum level, so a change of binding energy between faces includes that of their potentials, and spectra wouldn't show it as it stands. Members can differ in their site and coverage, and their own records have the known errors."], "members": [{"member": "0", "note": "3d5/2 of surface Rh bonded to 9 Rh, and to Ti of the species; its sort is unchecked against measurements", "r²SCAN": -0.1, "RPBE": -0.13, "PBEsol": -0.16}, {"member": "1", "note": "3d5/2 of surface Rh bonded to 9 Rh, and to Ti of the species; its sort is unchecked against measurements", "r²SCAN": -0.18, "RPBE": -0.2, "PBEsol": -0.22}], "agreement": {"margin": 0.1, "all methods": {"on_each_member's_sign": {"agree": 1, "disagree": 0, "too_close_to_tell": 1}, "on_each_pair's_order": {"agree": 0, "disagree": 0, "too_close_to_tell": 1}}, "RPBE against r²SCAN": {"on_each_member's_sign": {"agree": 1, "disagree": 0, "too_close_to_tell": 1}, "on_each_pair's_order": {"agree": 0, "disagree": 0, "too_close_to_tell": 1}, "mean_difference": -0.025, "mean_absolute_difference_as_percent_of_the_mean_size": 17.9, "mean_absolute_difference_in_changes_between_members_as_percent_of_their_mean_size": null}, "PBEsol against r²SCAN": {"on_each_member's_sign": {"agree": 1, "disagree": 0, "too_close_to_tell": 1}, "on_each_pair's_order": {"agree": 0, "disagree": 0, "too_close_to_tell": 1}, "mean_difference": -0.05, "mean_absolute_difference_as_percent_of_the_mean_size": 35.7, "mean_absolute_difference_in_changes_between_members_as_percent_of_their_mean_size": null}}}]}